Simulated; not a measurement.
{"formula": "Co4Ga", "space_group": "I4/m", "property": "phonon-limited electrical resistivity", "method": {"name": "Harmonic phonons and their coupling to each spin's electrons by linear response in PBEsol, without spin–orbit coupling, and then the Boltzmann equation with the spins held in the ground state's order, whose result our own script scales to the converged plasma energies", "program": "dft", "known_error": "It leaves out magnons and disorder of the spins, and in our tests it gave 0.24 to 0.79 times the measured resistivities of seven magnets that are ordered at 300 K, and Fe's current a polarisation of 21%, against 77% measured in a film (arXiv:2412.20531)."}, "notes": ["The mesh of phonons stands for a supercell 11 Å wide.", "The resistivity that is given without an axis is the inverse of the conductivity's mean over directions, any mean free path is a mean too, and each plasma energy a root mean square.", "The current is shared between the spins by Ziman's formula, as if only phonons scattered, and no collision flipped a spin.", "Magnons and disorder of the spins are left out. They add to the resistivity and mix the two spins' currents, the more so the nearer the ordering temperature is, which isn't calculated here.", "A magnet's phonons are interpolated plainly, with no correction from the mesh for the Fermi surface, which can put λ a fifth or more off.", "These numbers are for spins that are held in order, which can itself make directions differ. If the real crystal orders only below 300 K, or not at all, then at 300 K its current isn't polarised, and any disordered moments may scatter more than the phonons do.", "It's in PBEsol since we don't run r²SCAN's linear response on magnets.", "The remaining notes are on the crystal's structure and ground state.", "r²SCAN puts the magnetic metals Cr, Fe and Co too low in energy beside many of their compounds, so one that has been made can seem unstable, most of all where that element is among its competing phases.", "r²SCAN can give a metal moments that are too large, or that the real one lacks, and can choose the wrong order."], "caution": "Some of these results are doubtful; see the notes after them.", "structure": {"cell": {"a": 5.612, "c": 3.616}, "sites": [["Co", "8h", 0.1959, 0.4032, 0], ["Ga", "2a", 0, 0, 0]], "relaxed_in": "r²SCAN", "starting_structure": "a guess, made by putting other elements into a known structure and scaling its cell"}, "values": {"resistivity_300K_microohm_cm": 7.5, "resistivity_by_axis_300K_microohm_cm": {"a": 7.5, "c": 7.7}, "current_weighted_mean_free_path_300K_nm": 19, "currents_spin_polarisation_towards_the_majority_percent": 94, "carriers_by_spin": {"majority": {"plasma_energy_eV": 4.6, "states_at_fermi_level_per_eV_per_atom": 0.22, "electron_phonon_coupling_lambda": 0.14, "transport_electron_phonon_coupling": 0.16}, "minority": {"plasma_energy_eV": 2.3, "states_at_fermi_level_per_eV_per_atom": 1.35, "electron_phonon_coupling_lambda": 1.09, "transport_electron_phonon_coupling": 1.15}}}, "ground_state": {"method": "r²SCAN", "program": "dft", "energy_above_hull_meV_per_atom": 44, "magnetic_order": "ferromagnetic"}, "notes_on_the_results": {"notes": ["The values aren't for the structure given, but for the one to which it relaxes again in PBEsol, where its volume is 4.7% smaller. The moments within its atoms' spheres are 22% below the ground state's, and its net moment is 5.26 μB per formula unit, against the ground state's 6.71.", "Any mean free path isn't scaled to the converged plasma energies, and its convergence wasn't checked. With an eighth of the points on the mesh for the Fermi surface, the resistivity differs by up to 4%. For any spin that carries much of the current, the full mesh's density of states is within 3% of the converged one. The phonons' own mesh wasn't refined."]}, "run_times": {"this_property": ["PBEsol single point, 2 runs (5 atoms, spin-polarised): 7 s (160 k-points) and 28 s (2,048 k-points) on 4 vCPUs (Intel Xeon).", "PBEsol relaxation (5 atoms, 640 k-points, spin-polarised, 6 steps): 29 s on 4 vCPUs (Intel Xeon).", "PBEsol DFPT electron–phonon coupling with its ground state and Boltzmann resistivity (5 atoms, 648 k-points, 24-point q-mesh, 12,288-point fine k- and q-mesh, spin-polarised): 43 min on 60 vCPUs (Intel Xeon).", "Together these used 43 vCPU-hours."]}}